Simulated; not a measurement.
{"formula": "Hg2IBr3", "space_group": "Pmm2", "property": "spin–orbit splittings at the band edges", "method": {"name": "r²SCAN with spin–orbit coupling", "program": "dft", "known_error": "In our tests on 11 semiconductors with no atom heavier than tellurium, r²SCAN's split-off energies were typically 5% under the measured ones (in Carrier and Wei, arXiv:cond-mat/0403409), while its gaps are usually too narrow, and its spin splittings have had only one test against measurement (Sakano et al., arXiv:1205.3005)."}, "notes": ["The bands, and so the gap, were made self-consistent with spin–orbit coupling, with no atom moved.", "Coordinates of k are in the reciprocal axes of the conventional cell.", "The remaining notes are on the crystal's structure and ground state.", "The gap of a halide in r²SCAN+rVV10 is typically 25 to 35% too narrow, by our tests.", "With spin–orbit coupling a gap in r²SCAN+rVV10 is usually too narrow, so it needn't be nearer the real one than the gap without."], "caution": "Some of these results are doubtful; see the notes after them.", "values": {"r²SCAN_gap_without_the_coupling_eV": 1.32, "r²SCAN_gap_with_the_coupling_eV": 1.17, "valence_top_at": "near k = (0, 0.02, 0)", "conduction_bottom_at": "Γ", "valence_spin_splitting_meV": 25, "valence_spin_splitting_coefficient_α_eV_Å": 0.4, "conduction_spin_splitting_meV": 0, "conduction_spin_splitting_coefficient_α_eV_Å": 0.22}, "structure": {"cell": {"a": 4.221, "b": 4.306, "c": 11.322}, "sites": [["Hg", "1a", 0, 0, 0], ["Hg", "1d", 0.5, 0.5, 0.4812], ["I", "1b", 0, 0.5, 0.8428], ["Br", "1b", 0, 0.5, 0.3411], ["Br", "1c", 0.5, 0, 0.1436], ["Br", "1c", 0.5, 0, 0.6192]], "relaxed_in": "r²SCAN+rVV10", "starting_structure": "a calculated one from the Open Quantum Materials Database"}, "ground_state": {"method": "r²SCAN+rVV10", "program": "dft", "energy_above_hull_meV_per_atom": 38, "magnetic_order": "none"}, "notes_on_the_results": {"notes": ["Without the coupling, the valence edge at Γ has three levels within 647 meV. With it, the second pair of levels there lies 342 meV lower than the first, and the third 921 meV lower. The closest fit to one threefold level has a split-off energy of 555 meV. That doesn't count as a value, since levels so far apart may be unrelated, and fit by chance.", "Without the coupling, the conduction edge isn't a threefold level that lies clear of the other bands, so it gets no split-off energy.", "Spins at the valence edge: the band's two branches lie 25 meV apart. The edge lies 0.030 Å⁻¹ from Γ, where time reversal makes them meet, and 5.9 meV higher than the band there. Near Γ they part by 2αk, with a linear coefficient α of 0.40 eV Å along [0 1 0], 0.09 along [1 0 0], and next to nothing at right angles to both. The spins keep mostly to one axis, along [1 0 0]. Their component along it makes up 95% of their squared length, with each direction of k weighted by its splitting squared. Rashba's pattern makes up 72% of the spins' squared length, with the same weights.", "Spins at the conduction edge: the band's two branches lie within 1 meV of each other. Near Γ they part by 2αk, with a linear coefficient α of 0.22 eV Å across [0 0 1] and next to nothing along it. The spins circle round the point at right angles to k, in Rashba's pattern. Their component along any one axis makes up at most 55% of their squared length, with each direction of k weighted by its splitting squared. Rashba's pattern makes up 100% of the spins' squared length, with the same weights.", "The remaining notes are on the crystal's structure and ground state.", "Another structure of this formula, one from Alexandria in space group C2/m, lies 33 meV per atom below the crystal."]}, "run_times": {"this_property": ["r²SCAN single point, 2 runs (6 atoms): 8 s (50 k-points) and 15 s (196 k-points) on 4 vCPUs (Intel Xeon).", "r²SCAN single point with band energies, 2 runs (6 atoms, 50 k-points): 7 s (bands at 14 k-points) and 16 s (bands at 84 k-points) on 4 vCPUs (Intel Xeon).", "r²SCAN+SOC single point with band energies (6 atoms, 50 k-points, with a search for the band edges over many further k-points): 47 s on 16 vCPUs (Intel Xeon).", "Together these used 16 vCPU-minutes."]}}